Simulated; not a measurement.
{"material": "amorphous SiO₂/largely crystalline HfO₂ with an oxide layer of 75% Dy and 25% Zr", "family": "dipole layers between amorphous silica and largely crystalline hafnia", "design": {"dopant": "Dy", "codopant": "Zr", "share": 25}, "added_cations_1e14_per_cm2": {"Dy": 5.44, "Zr": 1.81}, "method": "Learned potentials made this structure. NEP89 quenched the two films, and PET-MAD relaxed them, and then, with every mass set to 25 u, melted the middle of the stack at 5000 K, held it at 3200 K for 4.5 ps, cooled it to 1400 K in 9 ps and then to 100 K, and relaxed it. r²SCAN in our DFT code at 500 eV (PAW, Γ point, dipole correction) then relaxed it for up to 12 steps, towards 0.12 eV/Å. Atoms tagged 0 stayed where the potentials put them, and those tagged 2 moved as one body. The undoped stacks' and crystalline oxides' values were calculated beforehand in our DFT code, with the same PAW files. A threshold shift is the vacuum step of a blank, which is the same stack with a layer of HfO₂, less this stack's. The learned potential is poor for open 4f shells, so it melted Y in place of Dy, and only the DFT relaxation tells the two apart. There Dy is trivalent, with its 4f electrons held in the core, so their levels are left out of the gap.", "check_against_measurements": "This method missed its check: for six elements, differences between mean shifts were 0.32 V off, where 0.25 was allowed and predicting no change gives 0.44. That supports a large change's direction, and not its size. The other quantities are unchecked. Measured with Dy alone, in other stacks: about −0.25 V from a 1 nm cap, of which an unknown share reached the interface (Van Elshocht et al., Journal of Vacuum Science and Technology B 27, 209, 2009). No measured shift was compared for Zr.", "limits": "There is no silicon channel, gate metal or fixed charge, and the layer was put at the interface by hand. The potentials have no explicit long-range electrostatics. PET-MAD's energies favour large dipoles more than r²SCAN's do, so it probably exaggerates differences between layers. The slab's free faces can set its gap. The melt's height is fixed by an assumed volume for each oxide, which the added thickness mostly repeats.", "note": "This is one small glass. Its step scatters from glass to glass by 0.6 to 1.2 V, depending on the layer, so only the mean of many is a prediction. A state's shares are as our DFT code divides it among the atoms, and another division would give other shares.", "caution": "Some of these results are doubtful; see the notes after them.", "zero_of_the_shifts": "The blank only adds HfO₂ to HfO₂, which should shift nothing, yet its vacuum step lies 0.26 ± 0.05 V from that of the stack with no layer, for an unknown cause. So the zero of these shifts is unsure by about that much, and those from the blank were mostly more negative than the measured ones.", "threshold_shift_of_all_cells_V": {"mean": -0.361, "standard_error": 0.074, "cells": 127, "mean_from_the_stack_with_no_layer": -0.1}, "r2SCAN": {"vacuum_step_hafnia_less_silica_eV": -1.795, "slab_gap_eV": 4.319, "highest_filled_state_shares": {"Si": 0.03, "O": 0.95, "Hf": 0.01, "Zr": 0.0, "Dy": 0.01}, "lowest_empty_state_shares": {"Si": 0.02, "O": 0.41, "Hf": 0.14, "Zr": 0.32, "Dy": 0.1}, "threshold_shift_V": 0.833, "largest_force_left_eV_per_angstrom": 0.092, "dopants": {"Dy": {"effective_coordination_number": 5.39, "oxygen_bond_angstrom": 2.264, "share_of_its_oxygens_on_Si": 0.48, "share_of_its_oxygens_on_Hf": 0.56}, "Zr": {"effective_coordination_number": 5.33, "oxygen_bond_angstrom": 2.073, "share_of_its_oxygens_on_Si": 0.33, "share_of_its_oxygens_on_Hf": 0.67}}, "Si_O_Si_bridges": 41, "oxygens_on_one_Si": 15, "O_O_bonds": 0}, "structure_from_the_learned_potentials": {"cell_angstrom": [10.5, 10.5, 29.0], "elements": "Si O Si O O Si Si O Si O O O O Si O Si O O O O Si O Si O O Si Si Si O O O O Si O O Si O O O Si O O O Si O Si O O O O O O O Si Si O O O O O O O Si Si Si O Si O O Si O O Hf Hf Hf Hf Hf O O O Hf Hf O Hf Hf O O O O O O Hf O O O O O O Hf Hf O Hf O O O O O O Hf O O O Hf O Hf O Hf Hf O O O O O Hf O Hf O O O O O Hf Hf O Hf Hf O O O O O O O O Zr O O Dy Dy O O Dy O O O Dy O Zr O O Dy O Dy O O", "tags": "111100101001000000000101111000010101001010100010101100110001111111110011222122222111221121121212111112121112121222121121221212121221122121112122111111111111111111111", "positions_angstrom": [[7.023, 4.764, 8.977], [5.652, 2.785, 11.971], [0.012, 7.541, 13.909], [8.589, 8.982, 11.614], [0.617, 8.298, 5.69], [5.634, 7.336, 8.371], [5.347, 4.205, 11.242], [6.863, 6.361, 8.82], [9.735, 7.768, 11.053], [8.092, 10.269, 7.766], [0.619, 5.64, 5.826], [4.958, 7.933, 9.687], [3.835, 1.949, 5.2], [0.667, 4.243, 6.656], [4.625, 6.351, 7.545], [8.202, 0.136, 6.172], [4.425, 3.103, 7.441], [7.179, 9.641, 5.36], [0.771, 4.534, 8.254], [8.822, 2.155, 8.4], [4.677, 1.736, 8.28], [5.662, 4.172, 9.643], [8.435, 2.931, 7.034], [2.541, 9.044, 9.743], [6.999, 6.603, 15.25], [2.778, 5.876, 11.644], [0.902, 1.463, 11.322], [1.352, 7.004, 6.286], [7.817, 1.752, 6.049], [5.42, 7.312, 5.198], [9.778, 3.491, 6.334], [10.422, 8.925, 10.074], [3.579, 0.453, 5.843], [7.668, 0.325, 12.995], [2.006, 3.444, 6.223], [3.807, 8.558, 10.644], [9.753, 10.49, 5.692], [1.272, 7.04, 7.919], [3.434, 7.365, 11.702], [5.799, 8.831, 5.765], [4.467, 9.786, 11.46], [2.869, 7.014, 5.737], [10.074, 5.993, 14.26], [7.788, 0.97, 8.815], [6.238, 1.427, 8.604], [0.658, 9.84, 6.188], [8.156, 4.562, 10.139], [2.009, 0.063, 5.633], [10.084, 6.5, 9.962], [0.725, 9.852, 7.797], [8.031, 0.688, 10.371], [8.479, 6.75, 11.826], [3.978, 0.544, 7.421], [3.627, 3.347, 6.046], [7.933, 5.256, 11.585], [1.105, 0.765, 9.881], [5.976, 8.555, 7.358], [4.214, 4.76, 5.447], [7.401, 4.099, 7.557], [1.983, 5.536, 13.026], [2.278, 1.294, 12.194], [4.057, 1.738, 9.798], [5.87, 5.654, 16.07], [0.86, 5.961, 9.101], [8.674, 0.105, 11.73], [3.855, 4.659, 11.565], [1.103, 9.729, 9.359], [6.326, 5.356, 11.883], [4.566, 9.791, 5.282], [4.319, 6.324, 5.942], [10.145, 0.681, 12.071], [1.995, 5.779, 10.233], [6.862, 4.376, 22.27], [9.45, 2.623, 23.368], [4.199, 9.625, 23.361], [10.345, 2.842, 16.262], [9.452, 9.623, 23.366], [8.303, 0.876, 23.794], [5.453, 6.124, 21.785], [2.732, 6.125, 21.981], [1.616, 4.376, 22.272], [5.304, 6.148, 19.684], [1.303, 9.786, 18.06], [10.344, 2.409, 19.712], [9.449, 6.122, 23.368], [5.493, 4.379, 23.745], [9.15, 9.373, 17.745], [9.071, 2.96, 14.671], [0.243, 7.878, 23.734], [3.503, 0.123, 16.637], [6.738, 0.945, 15.876], [1.616, 7.876, 22.265], [1.242, 3.884, 15.261], [8.302, 4.376, 23.796], [1.271, 7.852, 14.912], [0.242, 4.371, 23.742], [6.682, 7.75, 20.131], [8.93, 6.243, 18.37], [8.0, 4.307, 18.412], [0.076, 6.217, 19.667], [9.319, 8.026, 19.992], [6.865, 7.871, 22.266], [3.733, 2.68, 18.12], [2.729, 2.628, 21.984], [6.486, 0.91, 20.069], [4.022, 0.617, 19.514], [6.654, 4.465, 20.108], [0.204, 2.618, 21.786], [5.231, 2.592, 19.594], [7.983, 6.122, 21.974], [4.195, 7.764, 19.422], [5.45, 2.634, 21.785], [6.866, 0.876, 22.266], [2.729, 9.627, 21.973], [0.103, 9.6, 19.666], [5.492, 0.877, 23.733], [5.048, 0.026, 15.39], [2.57, 0.92, 18.17], [8.303, 7.869, 23.794], [9.305, 0.702, 19.744], [7.978, 2.628, 21.98], [3.052, 7.88, 23.792], [1.278, 7.798, 20.132], [4.2, 2.627, 23.371], [1.375, 4.443, 20.15], [1.613, 0.876, 22.267], [6.451, 4.216, 15.421], [3.052, 0.874, 23.792], [6.43, 9.386, 18.106], [0.201, 9.627, 21.781], [5.493, 7.876, 23.737], [4.18, 1.217, 11.737], [2.472, 4.25, 18.542], [3.052, 4.379, 23.802], [4.201, 6.126, 23.37], [7.967, 7.955, 18.539], [5.452, 9.622, 21.778], [1.501, 5.756, 17.724], [9.078, 4.604, 16.614], [4.093, 4.579, 19.687], [0.208, 6.121, 21.788], [0.273, 1.002, 15.895], [0.243, 0.871, 23.74], [7.975, 9.623, 21.984], [5.177, 9.475, 19.681], [9.331, 8.514, 14.5], [1.365, 0.924, 20.11], [7.333, 8.469, 13.52], [7.642, 0.825, 18.056], [0.55, 3.017, 11.331], [8.503, 4.33, 12.788], [0.222, 9.478, 16.167], [1.183, 2.64, 18.081], [6.554, 2.802, 18.172], [9.413, 4.266, 19.837], [2.187, 5.864, 15.396], [0.295, 7.726, 12.338], [8.345, 5.011, 14.88], [6.306, 5.856, 17.728], [5.577, 8.895, 14.568], [6.915, 2.169, 13.978], [4.86, 1.164, 13.793], [0.333, 4.004, 13.14], [9.111, 2.53, 17.969], [4.287, 5.811, 15.94]]}, "structure_after_r2SCAN": {"cell_angstrom": [10.5, 10.5, 29.0], "elements": "Si O Si O O Si Si O Si O O O O Si O Si O O O O Si O Si O O Si Si Si O O O O Si O O Si O O O Si O O O Si O Si O O O O O O O Si Si O O O O O O O Si Si Si O Si O O Si O O Hf Hf Hf Hf Hf O O O Hf Hf O Hf Hf O O O O O O Hf O O O O O O Hf Hf O Hf O O O O O O Hf O O O Hf O Hf O Hf Hf O O O O O Hf O Hf O O O O O Hf Hf O Hf Hf O O O O O O O O Zr O O Dy Dy O O Dy O O O Dy O Zr O O Dy O Dy O O", "tags": "111100101001000000000101111000010101001010100010101100110001111111110011222122222111221121121212111112121112121222121121221212121221122121112122111111111111111111111", "positions_angstrom": [[7.025, 4.766, 8.956], [5.638, 2.71, 11.966], [0.056, 7.333, 13.78], [8.625, 8.903, 11.458], [0.617, 8.298, 5.69], [5.634, 7.336, 8.371], [5.398, 4.139, 11.235], [6.863, 6.361, 8.82], [9.773, 7.71, 10.964], [8.092, 10.269, 7.766], [0.619, 5.64, 5.826], [5.034, 7.927, 9.726], [3.835, 1.949, 5.2], [0.667, 4.243, 6.656], [4.625, 6.351, 7.545], [8.202, 0.136, 6.172], [4.425, 3.103, 7.441], [7.179, 9.641, 5.36], [0.771, 4.534, 8.254], [8.822, 2.155, 8.4], [4.677, 1.736, 8.28], [5.698, 4.134, 9.64], [8.435, 2.931, 7.034], [2.602, 8.911, 9.605], [7.024, 6.358, 15.045], [2.814, 5.836, 11.585], [0.898, 1.446, 11.218], [1.352, 7.004, 6.286], [7.817, 1.752, 6.049], [5.42, 7.312, 5.198], [9.778, 3.491, 6.334], [10.512, 8.866, 10.04], [3.579, 0.453, 5.843], [7.721, 0.141, 12.942], [2.006, 3.444, 6.223], [3.809, 8.518, 10.607], [9.753, 10.49, 5.692], [1.272, 7.04, 7.919], [3.433, 7.332, 11.67], [5.799, 8.831, 5.765], [4.342, 9.794, 11.426], [2.869, 7.014, 5.737], [10.189, 5.785, 14.153], [7.788, 0.97, 8.815], [6.238, 1.427, 8.604], [0.658, 9.84, 6.188], [8.197, 4.538, 10.056], [2.009, 0.063, 5.633], [10.055, 6.456, 9.883], [0.725, 9.852, 7.797], [8.02, 0.669, 10.363], [8.495, 6.693, 11.791], [3.978, 0.544, 7.421], [3.627, 3.347, 6.046], [8.014, 5.183, 11.512], [1.286, 0.664, 9.876], [5.976, 8.555, 7.358], [4.214, 4.76, 5.447], [7.401, 4.099, 7.557], [2.031, 5.424, 12.949], [2.212, 1.478, 12.22], [4.049, 1.749, 9.792], [5.908, 5.388, 15.837], [0.868, 5.946, 9.072], [8.708, 0.019, 11.66], [3.919, 4.653, 11.506], [1.182, 9.652, 9.315], [6.423, 5.232, 11.905], [4.566, 9.791, 5.282], [4.319, 6.324, 5.942], [10.178, 0.607, 11.967], [1.996, 5.752, 10.205], [6.927, 4.077, 21.959], [9.514, 2.324, 23.058], [4.264, 9.326, 23.05], [10.41, 2.599, 16.005], [9.517, 9.324, 23.055], [8.368, 0.578, 23.483], [5.518, 5.825, 21.474], [2.796, 5.826, 21.67], [1.68, 4.077, 21.961], [5.359, 5.854, 19.387], [1.341, 9.528, 17.782], [10.413, 2.135, 19.42], [9.514, 5.823, 23.057], [5.558, 4.08, 23.434], [9.191, 9.134, 17.481], [9.111, 2.754, 14.444], [0.308, 7.579, 23.424], [3.565, -0.234, 16.454], [6.785, 0.674, 15.693], [1.681, 7.578, 21.954], [1.335, 3.69, 15.114], [8.366, 4.077, 23.485], [1.322, 7.682, 14.757], [0.307, 4.072, 23.431], [6.731, 7.475, 19.824], [8.968, 5.965, 18.098], [8.058, 4.017, 18.136], [0.149, 5.933, 19.338], [9.363, 7.749, 19.685], [6.93, 7.572, 21.955], [3.789, 2.387, 17.827], [2.794, 2.329, 21.674], [6.554, 0.608, 19.766], [4.091, 0.344, 19.256], [6.712, 4.174, 19.817], [0.269, 2.319, 21.475], [5.285, 2.3, 19.293], [8.048, 5.823, 21.664], [4.251, 7.462, 19.104], [5.515, 2.335, 21.474], [6.931, 0.577, 21.956], [2.793, 9.328, 21.662], [0.138, 9.315, 19.372], [5.557, 0.578, 23.422], [5.096, -0.25, 15.21], [2.628, 0.645, 17.928], [8.368, 7.57, 23.483], [9.371, 0.437, 19.488], [8.043, 2.329, 21.669], [3.117, 7.581, 23.481], [1.331, 7.522, 19.832], [4.264, 2.328, 23.06], [1.452, 4.112, 19.844], [1.678, 0.577, 21.956], [6.504, 3.964, 15.2], [3.117, 0.575, 23.481], [6.463, 9.095, 17.787], [0.266, 9.328, 21.47], [5.558, 7.577, 23.426], [4.109, 1.217, 11.724], [2.526, 3.97, 18.226], [3.117, 4.08, 23.491], [4.266, 5.828, 23.06], [8.018, 7.675, 18.237], [5.516, 9.323, 21.467], [1.471, 5.521, 17.542], [9.153, 4.356, 16.375], [4.143, 4.293, 19.369], [0.273, 5.822, 21.477], [0.401, 0.804, 15.546], [0.308, 0.572, 23.429], [8.04, 9.324, 21.673], [5.225, 9.172, 19.363], [9.346, 8.274, 14.359], [1.438, 0.642, 19.815], [7.391, 8.27, 13.332], [7.711, 0.529, 17.808], [0.448, 2.964, 11.082], [8.686, 4.232, 12.62], [0.262, 9.304, 15.915], [1.243, 2.365, 17.796], [6.608, 2.515, 17.891], [9.478, 3.985, 19.544], [2.208, 5.698, 15.245], [0.344, 7.587, 12.226], [8.411, 4.811, 14.663], [6.363, 5.564, 17.476], [5.592, 8.652, 14.32], [6.911, 1.979, 13.903], [4.858, 0.996, 13.71], [0.451, 3.83, 12.98], [9.167, 2.24, 17.684], [4.316, 5.528, 15.762]]}, "notes_on_the_results": {"known_limit": "Where our DFT code holds a lanthanide's 4f shell in the core, it uses pslibrary's PAW files with an added f projector. That projector was set by agreement with VASP, so a repeat in VASP isn't wholly independent. "}, "run_times": ["melt and quench of 2 cells with the learned potential PET-MAD, 64 runs (165 atoms): 3,005 to 5,240 s each on 4 vCPUs (AMD EPYC).", "r²SCAN relaxation in our DFT code, 128 runs (165 atoms): 149 to 958 s each on 16 vCPUs (AMD EPYC, Intel Xeon).", "HSE06 single point in our DFT code, 4 runs (165 atoms): 611 to 1,019 s each on 16 vCPUs (AMD EPYC, Intel Xeon)."]}